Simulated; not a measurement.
{"formula": "CaAl4O7", "space_group": "C2/c", "property": "relaxed structure and ground state", "method": {"name": "r²SCAN+D4", "program": "dft", "in_general": "The crystal is relaxed with density functional theory in a plane-wave PAW code, using r²SCAN+D4, with spin. That is r²SCAN, a meta-GGA functional, with the D4 correction for dispersion forces. DFT starts from a learned potential's guess (PET-MAD or PET-OMat) where that lies near the starting structure, and from the starting structure too where the guess goes far. A few collinear magnetic orders are tried wherever a moment survives, and the relaxation keeps the starting symmetry unless such an order lowers it. All this is at 0 K, for perfectly ordered crystals, without zero-point energy, spin–orbit coupling or a Hubbard U. D4 adds an attraction between pairs of atoms, whose strength goes by their elements, their numbers of neighbours and their estimated charges, and a term for triples. For many elements the pairs' strength can change abruptly with the number of neighbours, which put steps of up to 40 meV per atom in the energies of their measured crystals as we scaled the cells. Such steps turned up with Be, Na, Mg, K, Ca, Cr, Mn, Fe, Co, Ni, Rb, Sr, Tc, Ru, Pd, In, Sn, Cs, Ba, Eu, Re, Os, Tl and Pb, though seldom with some of them. Smaller ones, of up to about 7 meV per atom, also turned up with some of the other elements, most often Mo and W."}, "notes": ["The dispersion term of r²SCAN+D4 can change abruptly with an atom's number of neighbours. As we scaled measured crystals' cells, this put steps of up to 25 meV per atom in the energies of some with Ca. We didn't check this crystal or its elements' references for such a step. One could make its cell and energy wrong."], "values": {"volume_Å3_per_atom": 12.32, "density_g_per_cm3": 2.92, "formation_energy_eV_per_atom": -3.345, "band_gap_eV": 4.82, "least_direct_gap_eV": 4.82, "magnetic_order": "none"}, "structure": {"cell": {"a": 12.813, "b": 8.852, "c": 5.436, "beta": 106.41}, "sites": [["Ca", "4e", 0, 0.1947, 0.25], ["Al", "8f", 0.1205, 0.4405, 0.7442], ["Al", "8f", 0.163, 0.0862, 0.8041], ["O", "4e", 0, 0.4678, 0.25], ["O", "8f", 0.1152, 0.0542, 0.0703], ["O", "8f", 0.1185, 0.2548, 0.6479], ["O", "8f", 0.1929, 0.4428, 0.0808]], "relaxed_in": "r²SCAN+D4", "starting_structure": "a measured one from the Crystallography Open Database", "before_relaxation": {"space_group": "C2/c", "cell": {"a": 12.886, "b": 8.883, "c": 5.442, "beta": 106.9}, "sites": [["Ca", "4e", 0, 0.1894, 0.25], ["Al", "8f", 0.1212, 0.4414, 0.7419], ["Al", "8f", 0.163, 0.0854, 0.8076], ["O", "4e", 0, 0.4714, 0.25], ["O", "8f", 0.1155, 0.0514, 0.0653], ["O", "8f", 0.1183, 0.2535, 0.6483], ["O", "8f", 0.1952, 0.443, 0.0829]]}}, "measured": ["Measured at 295 K: a = 12.886 Å, b = 8.883 Å, c = 5.442 Å and β = 106.90° (Personal communication to COD, 2012; COD 3500014). The relaxed volume is 0.8% smaller. In the measured cell, the relaxed fractional coordinates put every atom within 0.05 Å of its measured place."], "notes_on_the_results": {"notes": ["Relaxed CaAl₄O₇: space group C2/c, 24 atoms in the primitive cell, 12.32 Å³ per atom, 2.92 g/cm³", "Neighbours: Ca has 7 O (5 at 2.33 to 2.42 and 2 at 2.93 Å). Al1 and Al2 have 4 O at 1.72 to 1.80 Å [AlO₄ tetrahedron, angles 100 to 121°]. O1 and O3 have 2 Al at 1.72 to 1.75 Å (125 to 134° apart) and 1 Ca at 2.33 to 2.42 Å. O2 has 2 Al at 1.75 and 1.76 Å (126° apart) and 2 Ca at 2.34 and 2.93 Å. O4 has 3 Al (1 at 1.78, 1 at 1.79 and 1 at 1.80 Å). The shortest Al–Al distance is 2.92 Å and Ca–Al 3.21 Å.", "Formation energy: −3.345 eV per atom, from fcc Ca (space group Fm-3m), fcc Al (space group Fm-3m) and O₂ molecules.", "Magnetism: no moments survive from a start with parallel spins.", "Band gap (r²SCAN+D4): 4.82 eV, direct, at Γ."]}, "run_times": {"this_calculation": ["r²SCAN+D4 single point (24 atoms, 36 k-points, spin-polarised): 16 s on 4 vCPUs (AMD EPYC).", "r²SCAN+D4 single point (24 atoms, 135 k-points): 6 s on 16 vCPUs (AMD EPYC).", "r²SCAN+D4 relaxation (24 atoms, 36 k-points, 6 steps): 5 s on 16 vCPUs (AMD EPYC).", "r²SCAN+D4 single point with band energies (24 atoms, 36 k-points, bands at 78 k-points): 10 s on 16 vCPUs (AMD EPYC).", "r²SCAN+D4 single point with band energies (24 atoms, 36 k-points, bands at 5 k-points): 8 s on 4 vCPUs (AMD EPYC).", "Together these used 7.2 vCPU-minutes."]}}